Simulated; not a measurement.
{"formula": "Y5Mg13Cu5", "space_group": "Cmcm", "property": "orbital make-up of the electronic states", "method": {"name": "r²SCAN, with Löwdin's projections of the states", "program": "our DFT code", "known_error": "In our tests on 61 crystals, our DFT code and VASP agreed within 0.05 eV on a centre and 1 point on a share nine times in ten, but another choice of orbitals often changes a share by 10 to 60% of itself, and typically moves a centre by 0.1 eV, or by 0.3 for an early metal's d and 0.7 for a metal's p."}, "notes": ["Our DFT code projects the states on free atoms' orbitals, made orthogonal by Löwdin's method, and our own script averages over energy, so counts and shares are approximate.", "A shell's centre is the mean energy of the middle 80% of its filled states, over all its element's atoms, and its marks are the means around their 10% and 90% points. Its count includes its share of the bonds, so a formally empty shell has one too.", "Energies are from the Fermi level, and states are counted down to −12 eV, or −17 for Y 4d. A shell may have gaps between its marks, so its centre is a mean and needn't be a level. Weight in a distant band can pull a mark far out, and the centre too.", "Densities of states are of both spins, and are converged to about 5%, except beside narrow peaks and in dips. Those at the Fermi level are averaged over about 0.1 eV, so beside a steep edge they take in its tail.", "The d shell of Y is wide enough to take in part of the neighbours' states, so its weight in the filled states and at the Fermi level can be too high."], "caution": "Some of these results are doubtful; see the notes after them.", "structure": {"cell": {"a": 4.07, "b": 19.167, "c": 25.705}, "sites": [["Y", "4c", 0, 0.445, 0.25], ["Y", "8f", 0, 0.3252, 0.6436], ["Y", "8f", 0, 0.485, 0.1064], ["Mg", "4a", 0, 0, 0], ["Mg", "4c", 0, 0.1931, 0.25], ["Mg", "4c", 0, 0.8064, 0.25], ["Mg", "8f", 0, 0.0542, 0.1893], ["Mg", "8f", 0, 0.1497, 0.5712], ["Mg", "8f", 0, 0.2326, 0.0456], ["Mg", "8f", 0, 0.3154, 0.1576], ["Mg", "8f", 0, 0.3832, 0.5171], ["Cu", "4c", 0, 0.6005, 0.25], ["Cu", "8f", 0, 0.0927, 0.6706], ["Cu", "8f", 0, 0.0958, 0.0856]], "relaxed_in": "r²SCAN", "starting_structure": "a calculated one from the Materials Project"}, "values": {"filled_shells": {"Y 4d": {"electrons_per_atom": 2.5, "centre_eV": -1.57, "lower_mark_eV": -3.8, "upper_mark_eV": -0.2}, "Cu 3d": {"electrons_per_atom": 9.8, "centre_eV": -3.21, "lower_mark_eV": -3.5, "upper_mark_eV": -2.8}}, "states_at_the_fermi_level_per_eV_per_atom": 0.54, "mean_states_per_eV_per_atom_in_ranges_from_the_fermi_level": {"−1.5 to 0 eV": 0.53, "−0.3 to 0 eV": 0.62, "0 to 0.3 eV": 0.51, "0 to 1.5 eV": 0.55}, "shares_at_the_fermi_level_percent": {"Y 4d": 49, "Cu 3d": 3, "the rest": 49}, "states_at_the_fermi_level_per_eV_per_atom_of_its_element": {"Y 4d": 1.22, "Cu 3d": 0.071}}, "ground_state": {"method": "r²SCAN", "program": "our DFT code", "energy_above_hull_meV_per_atom": 0, "magnetic_order": "none"}, "notes_on_the_results": {"notes": ["Within 1.5 eV of the Fermi level the density of states, per eV and atom and averaged over about 0.1 eV, is highest (0.65) at −0.45 eV. Within 1.5 eV of the Fermi level it is lowest (0.38) at the lower end of that range.", "The rest of the states lies in shells that aren't named, such as most elements' outer s, or in no orbital, as between the atoms. At the Fermi level it is so large that the named shells are a poor description. Most metals' empty p shells aren't projected on, so their neighbours' counts and shares take in part of that weight."]}, "run_times": {"this_property": ["Our DFT code, r²SCAN single point with density of states (46 atoms, 243 k-points, 867-point k-mesh for the density of states): 10 min on 16 vCPUs (AMD EPYC)."]}}